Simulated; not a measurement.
{"formula": "MgAu5In2", "space_group": "I4/mmm", "property": "optical response and colour of a metal", "method": {"name": "r²SCAN", "program": "dft", "known_error": "In our tests on 21 metals, its reflectance near 633 nm missed the measured one by 4 percentage points in the median, but by 19 to 28 in copper, TiN and AuAl₂, and in an earlier test by 38 in VN."}, "notes": ["The spectrum is that of independent particles, without local fields or spin–orbit coupling. The free electrons' damping isn't calculated, but taken as 0.1 eV. The transitions between bands are smeared by 0.1 eV, and their lifetimes, which would smooth peaks and dips, are left out.", "A reflectance is a flat surface's at normal incidence, and the colour is that of its mirror reflection in daylight. They and ε are means over polarisations. The film is free-standing and has that mean ε, and the sunlight is AM1.5G. The sphere is far smaller than the wavelength, and a value for a range is a mean over photon energy.", "r²SCAN puts the filled d bands of Au too high, so any transitions from them begin too low, in a true metal by some tenths of an eV.", "The lowest plasmon is taken as the first energy at which ε₁ rises through zero with an ε₂ under 2, or under 5 if that zero is sharp."], "caution": "The crystal's structure or ground state is in some doubt; see the notes after the results.", "values": {"unscreened_plasma_energy_of_free_electrons_eV": 7.52, "least_unscreened_plasma_energy_over_polarisations_eV": 6.65, "polarisation_of_plasmon_and_onset": "across c", "lowest_plasmon_eV": null, "interband_onset_eV": null, "reflectance_percent": {"450 nm": 76, "550 nm": 81, "633 nm": 79, "650 nm": 79}, "permittivity_at_633_nm": {"ε1": -22, "ε2": 18}, "interband_ε2": {"0.5 eV": 102, "0.75 eV": 56, "1 eV": 39, "1.25 eV": 28, "1.5 eV": 25, "2 eV": 17, "3 eV": 5.8, "5 eV": 3.8}, "plasmonic_quality_−ε1/ε2_at_633_nm": 1.3, "colour_CIELAB": {"L*": 92, "a*": -2, "b*": 3, "C*": 4}, "sunlight_absorbed_by_an_opaque_piece_percent": 19, "daylight_through_a_10_nm_film_percent": 22, "width_of_hyperbolic_range_eV": 0.0, "absorption_of_a_small_sphere_in_water_um2_per_um3": {"400 to 700 nm": 13, "700 to 1350 nm": 2.2}, "mean_interband_ε2_from_800_to_2500_nm": 46}, "structure": {"cell": {"a": 4.526, "c": 14.557}, "sites": [["Mg", "2a", 0, 0, 0], ["Au", "2b", 0, 0, 0.5], ["Au", "8g", 0, 0.5, 0.1204], ["In", "4e", 0, 0, 0.2531]], "relaxed_in": "r²SCAN", "starting_structure": "a calculated one from the Alexandria database"}, "ground_state": {"method": "r²SCAN", "program": "dft", "energy_above_hull_meV_per_atom": 109, "magnetic_order": "none"}, "notes_on_the_results": {"notes": ["The free electrons' plasma energy is 7.52 eV (7.9 across c and 6.6 along c). The plasmon is given for light polarised across c, where the crystal conducts best. That polarisation's ε₁ first rises through zero at 9.40 eV, but with an ε₂ of 2.2 that is too damped to count as a plasmon. With such a loss a zero counts only if its width is under a fifth of its energy, and this one's width is 6.59 eV. That polarisation has no plasmon up to 22 eV.", "For light polarised across c, the ε₂ of the transitions between bands is already over 1 at 0.3 eV, the lowest energy that is looked at, so no onset is given.", "Between 0.5 and 5 eV, a small sphere of it in water absorbs with its most prominent peak at 4.18 eV, where its cross-section for each volume is 110 μm² per μm³ and ε is −3.9 + 4.0i for the polarisation that absorbs most. The sphere's plasmon needs ε₁ near −3.5 and a small ε₂.", "The remaining notes are on the crystal's structure and ground state.", "Started from a learned potential's guess instead, DFT relaxes the crystal into another form, with space group I4/mmm and 18.91 Å³ per atom, which is 10 meV per atom lower, and which the energy above the hull doesn't count."]}, "run_times": {"this_property": ["r²SCAN single point with independent-particle optics (8 atoms, 400 k-points, 200-point k-mesh for the optics, 112 bands, k·p interpolation between the k-points): 54 s on 4 vCPUs (AMD EPYC)."]}}